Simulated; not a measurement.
{"formula": "SrAuAs", "space_group": "P6_3/mmc", "property": "Mössbauer parameters", "of": {"nucleus": "197Au"}, "method": {"name": "r²SCAN", "program": "dft", "known_error": "Those of linear gold(I) were 11 to 38% too small, and those of square-planar gold(III) up to 1.9 mm/s off, most of all where the measured one is near zero."}, "notes": ["Spin–orbit coupling is left out, which can move the gradients at and beside Au. In our tests it moved some heavy elements' by next to nothing, and Bi's in Bi₂Se₃ by over half.", "The line was fitted to shifts from −1.47 to +2.45 mm/s, so one outside that range may be further off."], "values": {"sites": {"Au": {"isomer_shift_mm_per_s": null, "quadrupole_splitting_mm_per_s": 4.82, "Vzz_1e21_V_per_m2": 45.4, "asymmetry": 0, "Vzz_axis": "along c"}}}, "structure": {"cell": {"a": 4.487, "c": 8.526}, "sites": [["Sr", "2a", 0, 0, 0], ["Au", "2c", "1/3", "2/3", 0.25], ["As", "2d", "1/3", "2/3", 0.75]], "relaxed_in": "r²SCAN", "starting_structure": "a calculated one from the Materials Project"}, "ground_state": {"method": "r²SCAN", "program": "dft", "energy_above_hull_meV_per_atom": 0, "magnetic_order": "none"}, "notes_on_the_results": {"notes": ["The parameters are for atoms at rest. Velocities are for the γ ray of 77.3 keV. The splitting has the sign of eQVzz, for the ground level's tabulated quadrupole moment Q of +547 mb (Stone, IAEA, INDC(NDS)-0833, 2021).", "At Au the isomer shift comes out as +3.24 mm/s.", "By Löwdin's projections in the DFT code, Au's d orbitals hold 9.65 electrons, and dxy + dx²−y² − (dxz + dyz)/2 − dz² is −0.05, with z along the axis of Vzz. These counts move charge from anions to cations, so they compare only between sites with like neighbours, and to about 0.03 electron. A positive imbalance makes Vzz more positive, but uneven p orbitals, which aren't counted, often outweigh it.", "The isomer shift is against a source in Pt, from the density at the nucleus by a straight line that is fitted to the measured shifts of 12 sites. It misses those by nearly a fifth of their range, so the shift isn't given as a value."]}, "run_times": {"this_property": ["r²SCAN single point with electric field gradients (6 atoms, 3,240 k-points): 74 s on 4 vCPUs (Intel Xeon).", "r²SCAN single point with electric field gradients on a coarser k-mesh as a check (6 atoms, 1,568 k-points): 23 s on 4 vCPUs (Intel Xeon).", "r²SCAN single point (6 atoms, 726 k-points): 14 s on 4 vCPUs (AMD EPYC).", "Together these used 7.4 vCPU-minutes."]}}